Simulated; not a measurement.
{"formula": "LaBiCu2O2S2", "space_group": "P4mm", "property": "point defect", "of": {"defect": "Sn on Bi's site"}, "method": {"name": "r²SCAN supercell at one k-point, searched from several starting structures in PBEsol, corrected for its size, and set against HSE06's band edges", "program": "VASP 6.6.1, with our DFT code for the band edges and the permittivity, and pydefect 0.10.1 for the correction"}, "notes": ["Charges from +1 to −1 were calculated, in a supercell of 64 atoms whose images lie 11.1 Å apart. There, at one mean-value k-point, away from Γ, VASP relaxed eight defect structures with PBEsol, and then, with r²SCAN, the best at each charge that the defect held. A relaxation stops, often at its first step in the second functional, once it is predicted to gain under 4 meV more in the first or 8 meV in the second, and that gain is counted. One that runs out of steps may have up to 50 meV left. The size correction (after Kumagai and Oba) uses a static permittivity of 22 to 44 by axis.", "O₂ is taken as no richer than at 1000 K and 1 bar, and all else is at 0 K.", "Only the nearest neighbours are listed, so longer bonds may be left out.", "The remaining notes are on the crystal's structure and ground state.", "r²SCAN binds monovalent Cu in oxides too weakly against divalent Cu and the metal, by about 0.1 eV for each Cu atom in our test against measurement. So it makes Cu₂O unstable against CuO and Cu, though the real one is stable.", "The ground state's two gaps alone don't show whether spin–orbit coupling has inverted the bands.", "r²SCAN puts Cu's and Ag's filled d levels too high, so such a compound's gap is typically 0.6 to 1.1 eV too narrow, and can close.", "With spin–orbit coupling a gap in r²SCAN is usually too narrow, unless the bands are inverted, so it needn't be nearer the real one than the gap without."], "caution": "Some of these results are doubtful; see the notes after them.", "structure": {"cell": {"a": 3.924, "c": 8.579}, "sites": [["La", "1a", 0, 0, 0], ["Bi", "1b", 0.5, 0.5, 0.2965], ["Cu", "2c", 0.5, 0, 0.6567], ["O", "2c", 0.5, 0, 0.1614], ["S", "1a", 0, 0, 0.5071], ["S", "1b", 0.5, 0.5, 0.8286]], "relaxed_in": "r²SCAN", "starting_structure": "a calculated one from the Open Quantum Materials Database"}, "values": {"host_band_gap_eV": 1.42, "stable_charges": [0, -1], "transition_levels": [{"charges": "0/-1", "above_valence_band_eV": 0.02, "below_conduction_band_eV": 1.4, "kind": "shallow acceptor"}], "formation_energy_with_fermi_level_at_valence_band_top_eV": {"0": 2.2, "-1": 2.23}, "formation_energy_with_fermi_level_in_mid_gap_eV": 1.52, "growth_for_these_energies": {"favours_the_defect": "most", "chemical_potentials_from_elements_at_0_K_eV": {"Sn": -1.35, "Bi": -0.07}, "in_equilibrium_with": ["elemental Cu", "solid BiCuOS from OQMD", "solid LaCuOS from the Materials Project", "solid BiCuS₂ from the Materials Project", "solid La₂O₂(SO₄) from the Materials Project", "solid La₂Sn₂O₇ from the Materials Project"]}}, "ground_state": {"method": "r²SCAN", "program": "our DFT code", "energy_above_hull_meV_per_atom": 2, "magnetic_order": "none"}, "notes_on_the_results": {"notes": ["Aligned by the mean electrostatic potential, HSE06's valence-band top lies 0.66 eV below r²SCAN's, and its conduction-band bottom 0.01 eV above r²SCAN's, whose gap is 0.75 eV with the supercell's settings. These values leave out spin–orbit coupling, which narrows the ground state's gap by 0.22 eV. Unless it is said below, a deep level stays put while those edges move, so its depth changes by that edge's shift.", "The level (0/−1) is shallow: no deeper state of its hole was found by a search that began in PBEsol, and a hydrogen-like model with a calculated band mass of 2.1 free-electron masses binds it by roughly 0.023 eV.", "At a charge of −1, it has 4 O at 2.32 Å, where Bi had 4 O at 2.28 Å.", "These energies put the crystal 2 meV per atom above its competing phases of other formulas, which is within the functional's error, so it is taken as level with them, which narrows the chemical potentials' range or fixes them.", "With the Fermi level at the valence-band top, the formation energy is 4.86 eV at a charge of +1. By these runs that charge is never stable, and in a larger cell the defect may not keep it."], "on_the_method": {"known_error": "Twenty donors' levels were 0.15 eV from measured ones on average, but the seven deeper than 0.1 eV were 0.4 off and the worst 1.4; formation energies were 0.5 eV off for Schottky and Frenkel pairs, nearly all in halides, and a like calculation of neutral oxygen vacancies was 0.8 eV off."}}, "run_times": {"this_property": ["Our DFT code, r²SCAN single point, 2 runs (8 atoms): 11 s (64 k-points) and 16 s (294 k-points) on 4 vCPUs (Intel Xeon).", "Our DFT code, HSE06 single point (8 atoms, 128 k-points): 41 s on 16 vCPUs (Intel Xeon).", "Our DFT code, r²SCAN single point with band energies (8 atoms, 128 k-points, bands at 4 k-points): 11 s on 4 vCPUs (Intel Xeon).", "Our DFT code, r²SCAN DFPT Γ-point phonons, permittivity and Born charges with their ground state (8 atoms, 294 k-points, further k-points of its own for the field's response): 53 s on 16 vCPUs (AMD EPYC).", "pydefect, finite-size charge corrections, 7 runs: 2 to 3 s each on 4 vCPUs, summing to 16 s.", "Its runs, timed or not, include those on the perfect crystal, and any on an element, but not those behind its hull of competing phases."]}}